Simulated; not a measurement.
{"formula": "C6H16F2N2O6SU", "space_group": "P-1", "property": "band gap", "method": {"name": "HSE06, without phonons or spin–orbit coupling, but for the values that name the coupling", "program": "dft", "known_error": ""}, "notes": ["The change that spin–orbit coupling makes to the gap is from HSE06 made self-consistent with it.", "Coordinates of k are in the reciprocal axes of the conventional cell."], "structure": {"cell": {"a": 6.823, "b": 9.692, "c": 9.899, "alpha": 72.86, "beta": 86.17, "gamma": 78.25}, "sites": [["N", "2i", 0.0051, 0.1128, 0.3214], ["N", "2i", 0.1499, 0.6275, 0.2668], ["H", "2i", 0.0174, 0.0155, 0.1589], ["H", "2i", 0.015, 0.7828, 0.6653], ["H", "2i", 0.0798, 0.54, 0.3125], ["H", "2i", 0.1018, 0.9406, 0.6199], ["H", "2i", 0.1135, 0.3196, 0.1113], ["H", "2i", 0.0888, 0.7099, 0.3124], ["H", "2i", 0.1307, 0.1505, 0.8917], ["H", "2i", 0.1505, 0.5701, 0.0811], ["H", "2i", 0.1432, 0.0556, 0.3593], ["H", "2i", 0.2013, 0.3207, 0.866], ["H", "2i", 0.2357, 0.8721, 0.0636], ["H", "2i", 0.2846, 0.1574, 0.1104], ["H", "2i", 0.2777, 0.7018, 0.8435], ["H", "2i", 0.3009, 0.5923, 0.2893], ["H", "2i", 0.3324, 0.8782, 0.8151], ["H", "2i", 0.4169, 0.7158, 0.0609], ["U", "2i", 0.3998, 0.1982, 0.5373], ["C", "2i", 0.0173, 0.8726, 0.8315], ["C", "2i", 0.098, 0.2515, 0.9245], ["C", "2i", 0.1183, 0.6727, 0.111], ["C", "2i", 0.1317, 0.2169, 0.0826], ["C", "2i", 0.2344, 0.8041, 0.8734], ["C", "2i", 0.2628, 0.7703, 0.0323], ["O", "2i", 0.0887, 0.5899, 0.693], ["O", "2i", 0.2533, 0.4341, 0.5544], ["O", "2i", 0.3294, 0.2629, 0.3561], ["O", "2i", 0.3334, 0.673, 0.517], ["O", "2i", 0.44, 0.4781, 0.7335], ["O", "2i", 0.5126, 0.8738, 0.2848], ["S", "2i", 0.2818, 0.5427, 0.629], ["F", "2i", 0.0928, 0.1705, 0.6131], ["F", "2i", 0.3272, 0.969, 0.5192]], "relaxed_in": "r²SCAN+rVV10", "starting_structure": "a measured one from the Crystallography Open Database"}, "values": {"band_gap_eV": 4.5, "gap_type": "direct", "valence_top_at": "zone-boundary point k = (0, 0.5, 0)", "conduction_bottom_at": "zone-boundary point k = (0, 0.5, 0)", "least_direct_gap_eV": 4.5, "band_gap_with_spin_orbit_eV": 4.31, "least_direct_gap_with_spin_orbit_eV": 4.31}, "ground_state": {"method": "r²SCAN+rVV10", "program": "dft", "energy_above_hull_meV_per_atom": 84, "band_gap_eV": 2.69, "band_gap_with_spin_orbit_eV": 2.46, "magnetic_order": "none"}, "notes_on_the_results": {"notes": ["The conduction bands are as low at the zone-boundary point k = (0, 0.5, 0.5), to within 0.01 eV.", "A uranyl group also absorbs light from about 2.5 eV (Skrodzki et al., 2018, Sci. Rep. 8, 11629), by an excitation within the group, which a band gap leaves out."]}, "run_times": {"this_property": ["HSE06 single point with band energies (68 atoms, 18 k-points, bands at 6 k-points): 6.6 min on 32 vCPUs (AMD EPYC).", "HSE06 single point with band energies (68 atoms, 8 k-points, bands at 1 k-point): 3.7 min on 16 vCPUs (AMD EPYC).", "HSE06+SOC single point with band energies (68 atoms, 8 k-points, bands at 1 k-point): 69 min on 8 vCPUs (AMD EPYC).", "Together these used 14 vCPU-hours."]}}